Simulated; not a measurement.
{"formula": "K2CuIn3Se6", "space_group": "C2/c", "property": "the gap, split-off energies, and Rashba and valley splittings of an insulator", "method": {"name": "a study of the band edges with spin–orbit coupling, starting from the crystal as relaxed in r²SCAN+rVV10", "program": "dft", "settings": {"functional": "r2SCAN"}, "run_in": "r²SCAN with spin–orbit coupling", "as_run": ["The DFT code calculated the crystal again in r²SCAN with spin–orbit coupling, self-consistently and with no atom moved."], "in_general": "The DFT code finds the band edges self-consistently with spin–orbit coupling, on the ground state's structure. A Rashba or other linear coefficient is half the slope at which the spins' branches part, from where time reversal joins them. In r²SCAN, split-off energies lie typically 5% under the measurements in Carrier and Wei (arXiv:cond-mat/0403409). One giant Rashba splitting matches Sakano's photoemission (arXiv:1205.3005). The gaps are too narrow. The DFT code gives the levels and spins. Our own scripts take their differences and slopes, and take the crystal field out of a split-off energy by Hopfield's model."}, "notes": ["The DFT code calculated the crystal again in r²SCAN with spin–orbit coupling, self-consistently and with no atom moved.", "The crystal has an inversion, which with time reversal keeps every level twofold, so no band's spins are split."], "structure": {"cell": {"a": 11.464, "b": 11.473, "c": 21.231, "beta": 97.87}, "sites": [["K", "8f", 0.0696, 0.1747, 0.0838], ["K", "8f", 0.1538, 0.451, 0.4162], ["Cu", "8f", 0.25, 0.1869, 0.75], ["In", "4e", 0, 0.0613, 0.25], ["In", "4e", 0, 0.5647, 0.25], ["In", "8f", 0.0346, 0.1869, 0.8859], ["In", "8f", 0.2154, 0.437, 0.6138], ["Se", "8f", 0.061, 0.3217, 0.5381], ["Se", "8f", 0.1037, 0.4218, 0.1794], ["Se", "8f", 0.1247, 0.0595, 0.68], ["Se", "8f", 0.1395, 0.2042, 0.3206], ["Se", "8f", 0.1602, 0.3145, 0.82], ["Se", "8f", 0.1686, 0.0521, 0.962]], "relaxed_in": "r²SCAN+rVV10", "starting_structure": "a measured one from the Crystallography Open Database"}, "values": {"band_gap_with_spin–orbit_coupling_in_r²SCAN_in_eV": 1.11, "split-off_energy_of_the_valence_edge_in_r²SCAN_in_eV": null, "spin_splitting_at_the_valence_edge_in_r²SCAN_in_meV": 0, "linear_coefficient_of_the_valence_edge's_spin_splitting_in_r²SCAN_in_eV_Å": 0, "share_of_Rashba's_pattern_in_the_valence_edge's_spins_in_r²SCAN_in_%": 0, "share_of_the_valence_edge's_spins_on_one_axis_in_r²SCAN_in_%": null, "overall_share_of_the_valence_edge's_spins_on_one_axis_in_r²SCAN_in_%": null, "split-off_energy_of_the_conduction_edge_in_r²SCAN_in_eV": null, "spin_splitting_at_the_conduction_edge_in_r²SCAN_in_meV": 0, "linear_coefficient_of_the_conduction_edge's_spin_splitting_in_r²SCAN_in_eV_Å": 0, "share_of_Rashba's_pattern_in_the_conduction_edge's_spins_in_r²SCAN_in_%": 0, "share_of_the_conduction_edge's_spins_on_one_axis_in_r²SCAN_in_%": null, "overall_share_of_the_conduction_edge's_spins_on_one_axis_in_r²SCAN_in_%": null, "valley_splitting_of_the_valence_edge_in_r²SCAN_in_meV": 0}, "notes_on_the_results": {"notes": ["Band gap with the coupling: 1.11 eV, direct, at Γ, against 1.15 eV without it.", "Without the coupling, neither edge is a threefold level that lies clear of the other bands, so no split-off energy is given."]}, "run_times": {"this_calculation": ["r²SCAN single point, 2 runs (48 atoms): 13 s (9 k-points) and 43 s (32 k-points) on 16 vCPUs (AMD EPYC).", "r²SCAN single point with band energies, 2 runs (48 atoms, 9 k-points): 25 s (bands at 5 k-points) and 48 s (bands at 40 k-points) on 16 vCPUs (AMD EPYC).", "r²SCAN+SOC single point with band energies (48 atoms, 9 k-points, with a search for the band edges over many further k-points): 2.4 min on 16 vCPUs (Intel Xeon).", "Together these used 72 vCPU-minutes."]}}